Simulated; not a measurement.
{"formula": "PrScGe", "space_group": "I4/mmm", "property": "plasma frequency and Fermi velocity", "method": {"name": "r²SCAN", "program": "Our DFT code and BoltzTraP2 26.3.1", "known_error": "In our tests on 28 metals, its plasma frequencies missed the measured ones by 13% in the median and were mostly too high, most of all in the magnets Fe and FeSn, at 1.7 and 2.6 times the measured."}, "notes": ["BoltzTraP2 interpolated the bands from 157 irreducible k-points. The sums over the Fermi surface are at 300 K, without spin–orbit coupling. The plasma frequency is Drude's, unscreened. All electrons are taken to have one mean free path λ, which isn't calculated. Correlations that make electrons heavier are left out.", "These are the figures of the magnetic order that is given, and can change much with that order.", "The remaining notes are on the crystal's structure and ground state.", "Pr is calculated as trivalent, with its 4f electrons held in the core, so their moment and levels are left out. Its PAW file is pslibrary's, regenerated with an added f projector that was set by agreement with VASP.", "r²SCAN can give a metal moments that are too large, or that the real one lacks, and can choose the wrong order."], "structure": {"cell": {"a": 4.337, "c": 16.121}, "sites": [["Pr", "4e", 0, 0, 0.1772], ["Sc", "4c", 0, 0.5, 0], ["Ge", "4e", 0, 0, 0.3795]], "relaxed_in": "r²SCAN", "starting_structure": "a calculated one from the Materials Project"}, "values": {"plasma_frequency_eV": 2.2, "rms_fermi_velocity_1e5_m_per_s": 3.09, "resistivity_times_mean_free_path_1e-16_ohm_m2": 33.9, "lowest_plasma_frequency_eV": 1.5, "highest_plasma_frequency_eV": 2.47, "resistivity_times_mean_free_path_along_best_axis_1e-16_ohm_m2": 26.7, "resistivity_times_mean_free_path_along_worst_axis_1e-16_ohm_m2": 73.3, "spin_polarisation_of_current_percent": 62}, "ground_state": {"method": "r²SCAN", "program": "our DFT code", "energy_above_hull_meV_per_atom": 0, "magnetic_order_without_4f_moments": "ferromagnetic"}, "notes_on_the_results": {"notes": ["The plasma frequency is 2.47 eV in the ab plane and 1.50 along c, with a root mean square of 2.20.", "The resistivity times λ is 26.7 × 10⁻¹⁶ Ω m² in the ab plane and 73.3 along c, with a harmonic mean of 33.9.", "The mean plasma frequency is 1.98 eV for the majority spin and 0.95 eV for the minority spin, which add in squares. In these sums the two spins have 0.37 and 0.11 states per eV and atom, with root-mean-square velocities of 3.19 and 2.77 × 10⁵ m/s. With one relaxation time, the current's spin polarisation is 62%, in favour of the majority spin."]}, "run_times": {"this_property": ["Our DFT code, r²SCAN single point with band energies, 3 runs (6 atoms, 576 k-points, spin-polarised): from 13 s (bands at 60 k-points) to 16 s (bands at 320 k-points) on 16 vCPUs (AMD EPYC), summing to 43 s.", "BoltzTraP2, band interpolation and Boltzmann transport, 2 runs (6 atoms, 11 bands): 5 s (157 irreducible k-points) and 6 s (60 irreducible k-points) on 4 vCPUs (AMD EPYC).", "Together these used 12 vCPU-minutes."]}}